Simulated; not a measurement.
{"formula": "CaCuIn", "space_group": "P-62m", "property": "orbital make-up of the electronic states", "method": {"name": "r²SCAN, with Löwdin's projections of the states", "program": "our DFT code", "known_error": "In our tests on 61 crystals, our DFT code and VASP agreed within 0.05 eV on a centre and 1 point on a share nine times in ten, but another choice of orbitals often changes a share by 10 to 60% of itself, and typically moves a centre by 0.1 eV, or by 0.3 for an early metal's d and 0.7 for a metal's p."}, "notes": ["Our DFT code projects the states on free atoms' orbitals, made orthogonal by Löwdin's method, and our own script averages over energy, so counts and shares are approximate.", "A shell's centre is the mean energy of the middle 80% of its filled states, over all its element's atoms, and its marks are the means around their 10% and 90% points. Its count includes its share of the bonds, so a formally empty shell has one too.", "Energies are from the Fermi level, and states are counted down to −12 eV, or −17 for In 5s and In 5p. A shell may have gaps between its marks, so its centre is a mean and needn't be a level. Weight in a distant band can pull a mark far out, and the centre too.", "Densities of states are of both spins, and are converged to about 5%, except beside narrow peaks and in dips. Those at the Fermi level are averaged over about 0.1 eV, so beside a steep edge they take in its tail.", "The rest of the states lies in shells that aren't named, such as most elements' outer s, or in no orbital, as between the atoms. Most metals' empty p shells aren't projected on, so their neighbours' counts and shares take in part of that weight.", "The empty d shell of Ca is projected on for the shares, and not for the counts.", "The d shell of Ca is wide enough to take in part of the neighbours' states, so its weight at the Fermi level can be too high.", "These states are calculated without spin–orbit coupling, which would split In 5p."], "caution": "The crystal's structure or ground state is in some doubt; see the notes after the results.", "structure": {"cell": {"a": 7.419, "c": 4.151}, "sites": [["Ca", "3f", 0.4104, 0, 0], ["Cu", "1a", 0, 0, 0], ["Cu", "2d", "1/3", "2/3", 0.5], ["In", "3g", 0.752, 0, 0.5]], "relaxed_in": "r²SCAN", "starting_structure": "a calculated one from the Alexandria database"}, "values": {"filled_shells": {"Cu 3d": {"electrons_per_atom": 9.8, "centre_eV": -3.04, "lower_mark_eV": -3.4, "upper_mark_eV": -2.7}, "In 5s": {"electrons_per_atom": 1.4, "centre_eV": -5.43, "lower_mark_eV": -7.9, "upper_mark_eV": -1.6}, "In 5p": {"electrons_per_atom": 2.8, "centre_eV": -2.28, "lower_mark_eV": -5.4, "upper_mark_eV": -0.4}}, "states_at_the_fermi_level_per_eV_per_atom": 0.53, "mean_states_per_eV_per_atom_in_ranges_from_the_fermi_level": {"−1.5 to 0 eV": 0.45, "−0.3 to 0 eV": 0.47, "0 to 0.3 eV": 0.63, "0 to 1.5 eV": 0.43}, "shares_at_the_fermi_level_percent": {"In 5p": 37, "Ca 3d": 35, "Cu 3d": 5, "In 5s": 3, "the rest": 21}, "states_at_the_fermi_level_per_eV_per_atom_of_its_element": {"Ca 3d": 0.55, "Cu 3d": 0.076, "In 5s": 0.044, "In 5p": 0.59}}, "ground_state": {"method": "r²SCAN", "program": "our DFT code", "energy_above_hull_meV_per_atom": 69, "magnetic_order": "none"}, "notes_on_the_results": {"notes": ["Within 1.5 eV of the Fermi level the density of states, per eV and atom and averaged over about 0.1 eV, is highest (0.66) at +0.15 eV. It stays above half of that from −1.58 to +0.78 eV, which reaches beyond those 1.5 eV. Within 1.5 eV of the Fermi level it is lowest (0.22) at +1.15 eV.", "The remaining notes are on the crystal's structure and ground state.", "Another structure of this formula, one built by analogy with a form of CaAuIn, in space group Pnma, lies 39 meV per atom below the crystal."]}, "run_times": {"this_property": ["Our DFT code, r²SCAN single point with density of states, 2 runs (9 atoms, 324 k-points, 1,600-point k-mesh for the density of states): 19 to 28 s each on 16 vCPUs.", "Of these, the runs added for the analysis of the shells (methods run: r²SCAN) used 7.5 vCPU-minutes.", "Of these, the runs added for the analysis of the Fermi level (methods run: r²SCAN) used 5.1 vCPU-minutes.", "A calculation may also rest on runs that weren't added for it."]}}